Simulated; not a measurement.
{"formula": "Ca2NiIrO6", "space_group": "P2_1/c", "property": "electronic permittivity and Born charges", "method": {"name": "HSE06 perturbation theory, with the ions held, on the structure from r²SCAN+U (U = 2.4 eV on Ni), in its magnetic order and averaged over that order's domains", "program": "dft", "known_error": "In our tests of HSE06 on 15 magnetic insulators, beside four in which it gave no value or didn't finish, the electronic permittivity was typically 6% from the measured one, and no crystal's mean error was much over 10%, except in two compounds of Eu, whose values were 20 and 51% too high, but no tested crystal had a moment on a 4d or 5d metal."}, "notes": ["The indices and the reflectance, at normal incidence, hold well below the gap and above the vibrations, and the polarisability is by Clausius and Mossotti's relation. A single permittivity is a mean over directions, and the single index and the reflectance follow from the mean electronic permittivity. The principal indices are listed lowest first, and the birefringence is their spread.", "Tensors have x along a and y in the plane of a and b, and a Born tensor is that of the atom at its site's listed position, with a row for each direction of the field. An element's sites are numbered in the structure's order.", "The structure's stability wasn't tested in HSE06.", "The values leave out spin–orbit coupling.", "The remaining notes are on the crystal's structure and ground state.", "With spin–orbit coupling a gap in r²SCAN+U is usually too narrow, so it needn't be nearer the real one than the gap without.", "The magnetic orders were compared without spin–orbit coupling, which is strong on Ir, and can change which is lowest.", "r²SCAN+U can choose the wrong magnetic order, or give one to a crystal that really has none."], "caution": "Some of these results are doubtful; see the notes after them.", "structure": {"cell": {"a": 5.354, "b": 5.551, "c": 9.31, "beta": 124.87}, "sites": [["Ca", "4e", 0.2335, 0.0596, 0.7484], ["Ni", "2a", 0, 0, 0], ["Ir", "2d", 0.5, 0, 0.5], ["O", "4e", 0.1612, 0.194, 0.454], ["O", "4e", 0.2604, 0.7113, 0.4497], ["O", "4e", 0.3506, 0.0276, 0.2568]], "relaxed_in": "r²SCAN+U (U = 2.4 eV on Ni)", "starting_structure": "a calculated one from the Materials Project"}, "values": {"electronic_permittivity": 6.3, "refractive_index": 2.51, "principal_refractive_indices": [2.471, 2.516, 2.539], "birefringence": 0.068, "reflectance_below_the_gap": 0.185, "electronic_polarisability_Å3_per_formula_unit": 17.3, "electronic_permittivity_tensor": [[6.17, 0, 0.1], [0, 6.45, 0], [0.1, 0, 6.27]], "born_charges_e": [{"site": "Ca", "mean": 2.47, "tensor": [[2.5, 0.14, 0.22], [0.27, 2.47, 0.16], [-0.13, 0.39, 2.43]]}, {"site": "Ni", "mean": 2.89, "tensor": [[2.81, 0.24, -0.31], [-0.27, 2.98, 0], [0.33, 0.07, 2.87]]}, {"site": "Ir", "mean": 7.17, "tensor": [[7.21, 0.51, 0.57], [-0.26, 7.17, -0.04], [-0.34, -0.15, 7.13]]}, {"site": "O1", "mean": -2.47, "tensor": [[-3.27, 1.04, -0.41], [1.23, -2.45, 0.37], [-0.34, 0.15, -1.68]]}, {"site": "O2", "mean": -2.54, "tensor": [[-2.37, -1.31, -0.44], [-1.11, -3.52, -0.62], [-0.27, -0.41, -1.72]]}, {"site": "O3", "mean": -2.49, "tensor": [[-1.86, -0.01, 0.49], [0.16, -1.58, 0.2], [0.75, 0.36, -4.03]]}]}, "ground_state": {"method": "r²SCAN+U", "program": "dft", "energy_above_hull_meV_per_atom": 0, "magnetic_order": "antiferromagnetic"}, "notes_on_the_results": {"notes": ["Where the gap without exact exchange is narrow or closed, as it is here, HSE06's electronic permittivity can be far off.", "The remaining notes are on the crystal's structure and ground state.", "In its magnetic order, a distortion shifts atoms by up to 0.03 Å, which is averaged out in the structure that is given.", "The ground state's band edges weren't searched for again with spin–orbit coupling, so its gap with that may be too wide.", "The crystal has moments on Ir, which has no U, and in our tests on such compounds the gap in r²SCAN+U was typically a third of HSE06's."]}, "run_times": {"this_property": ["HSE06 single point (40 atoms, 16 k-points, spin-polarised): 2.1 min on 16 vCPUs (AMD EPYC).", "HSE06 DFPT permittivity and Born charges with their ground state (40 atoms, 16 k-points, further k-points of its own for the field's response, spin-polarised): 26 min on 32 vCPUs (AMD EPYC).", "Together these used 14 vCPU-hours."]}}